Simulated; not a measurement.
{"title": "Sb in place of Ge, by its depth in Ge(001)-2×1, strained by −3.0% in its plane", "sort": "surface segregation", "process": "epitaxy on Ge from the vapour, or its doping, pretreatment or contamination", "equation": "Sb (deep) + Ge (shallow) → Sb (shallow) + Ge (deep)", "surface": "Ge(001)-2×1, strained by −3.0% in its plane: rows of dimers, four to a cell. It is clean.", "series": [{"series": "surface segregation, as the dopant changes (crystal: Ge; face: (001)-2×1; cover: none; strain: strained by −3.0% in its plane; in a cell of four dimers)", "what_changes": "the dopant", "here": "Sb"}, {"series": "surface segregation, as the strain changes (dopant: Sb; crystal: Ge; face: (001)-2×1; cover: none; in a cell of four dimers)", "what_changes": "the strain", "here": "strained by −3.0% in its plane"}, {"series": "surface segregation, as the crystal changes (dopant: Sb; face: (001)-2×1; cover: none; strain: strained by −3.0% in its plane)", "what_changes": "the crystal", "here": "Ge, in a cell of four dimers"}], "method": {"slab": "The slab has 14 atomic layers, and was built, before its strain, at the bulk's r²SCAN+rVV10 lattice constants. Its lowest two layers are held, as is the underside's ending of H. The top's reconstruction and cover were chosen, and weren't tested against others. The dopant was relaxed from the lattice's sites. No other form, such as an interstitial, was searched for. For this record DFT relaxed all but the 32 held atoms of the slab's 128 (Ge₁₁₁SbH₁₆), in a periodic cell of 10.97 by 10.97 Å at 90° (1.20 nm²) that is 32.5 Å high.", "dft": "Plane-wave PAW DFT in our DFT code, with a cutoff of 510 eV (around which the plane waves fade out), a 2×2 mesh of k-points shifted from Γ by 0.5 and 0.5 of a step, Gaussian smearing of 0.02 eV and a dipole correction. Structures were converged on r²SCAN+rVV10's own forces, to 0.03 eV/Å unless a doubt says otherwise, by our optimiser, in which a learned potential only chooses the next point. Each energy is then a single point with a search for lower electronic states, magnetic ones included. The values in HSE06-D3(BJ), rev-vdW-DF2 and RPBE are such single points on r²SCAN+rVV10's structures, and not those methods' own minima or saddles. RPBE has no dispersion term, so can put a state that dispersion binds, as it does a large adsorbed molecule, far too high. The values on a finer k-mesh are single points on the same structures.", "search": "Each slab was relaxed by DFT from the built lattice, with no search for rebuilt forms, so a lower form may exist.", "warnings": "The optimiser's points go through the program's interface for dynamics, which can warn of a trajectory's energy whenever the search jumps to an unrelated structure. A real change of electronic state at a given structure shows against its single point, and is then listed as a doubt."}, "known_errors": ["This sort of step missed our check against measurements. Against 6 measured segregation enthalpies on Si(001) and Ge(001), r²SCAN+rVV10 was off by 0.29 eV on average (53% of their mean size), and too low in 4. On the same structures the error was 0.30 eV (53%) in HSE06-D3(BJ), 0.26 eV (47%) in rev-vdW-DF2, 0.28 eV (51%) in RPBE. Of 9 differences over 0.3 eV between those cases, r²SCAN+rVV10 had the right sign in 8, and was off by 0.39 eV (72%) on average. The references are all one laboratory's, from growth that may not have reached equilibrium, and no compound was checked.", "On our structures, mostly of non-metals, VASP's single points repeated 133 of r²SCAN+rVV10's barriers to 0.008 eV on average (1% of their mean size), and 159 reaction energies to 0.012 eV (1%). A finer k-mesh moved such values by under 0.01 eV on average (under 1%), and by 0.17 eV at most.", "Segregation energies can depend more on the k-mesh than that average, where the dopant gives a carrier. A dopant can also give its carrier to the surface's own states, and its energy then needn't have levelled off by the deep reference's layer.", "Energies are electronic ones, extrapolated to no smearing, with no zero-point, thermal or entropy terms and no spin–orbit coupling. They hold for this slab and coverage, and the slab's size wasn't varied for this case."], "doubts": ["Some of these results are doubtful; see the notes after them."], "values": [{"quantity": "segregation energy to the top atomic layer", "definition": "The neutral slab's energy with the Sb atom there, less that with it in the ninth atomic layer, so it's negative where the shallower site is favoured. There is one Sb atom to 120 Å² of the face, so neither state is the dilute bulk's. A state whose carrier was spread out was also relaxed from the structure and moments of one in which it's trapped.", "eV": {"r²SCAN+rVV10": -1.78, "HSE06-D3(BJ)": -1.51, "rev-vdW-DF2": -1.83, "RPBE": -1.87, "r²SCAN+rVV10 on a finer k-mesh": -1.68}, "agreement": "The slab's 3 methods with dispersion agree on the sign, and span 0.32 eV, or 18% of r²SCAN+rVV10's value. RPBE, without dispersion, has the same sign as r²SCAN+rVV10."}, {"quantity": "segregation energy to the second atomic layer", "definition": "As for the value before, at this site.", "eV": {"r²SCAN+rVV10": -0.86, "HSE06-D3(BJ)": -0.67, "rev-vdW-DF2": -1.08, "RPBE": -1.12, "r²SCAN+rVV10 on a finer k-mesh": -0.75}, "agreement": "The slab's 3 methods with dispersion agree on the sign, and span 0.41 eV, or 48% of r²SCAN+rVV10's value. RPBE, without dispersion, has the same sign as r²SCAN+rVV10."}, {"quantity": "segregation energy to the third atomic layer (between the dimer rows)", "definition": "As for the value before, at this site.", "eV": {"r²SCAN+rVV10": -0.5, "HSE06-D3(BJ)": -0.5, "rev-vdW-DF2": -0.39, "RPBE": -0.41, "r²SCAN+rVV10 on a finer k-mesh": -0.49}, "agreement": "The slab's 3 methods with dispersion agree on the sign, and span 0.11 eV, or 22% of r²SCAN+rVV10's value. RPBE, without dispersion, has the same sign as r²SCAN+rVV10."}, {"quantity": "segregation energy to the third atomic layer (under a dimer row)", "definition": "As for the value before, at this site.", "eV": {"r²SCAN+rVV10": -0.52, "HSE06-D3(BJ)": -0.53, "rev-vdW-DF2": -0.45, "RPBE": -0.47, "r²SCAN+rVV10 on a finer k-mesh": -0.52}, "agreement": "The slab's 3 methods with dispersion agree on the sign, and span 0.08 eV, or 15% of r²SCAN+rVV10's value. RPBE, without dispersion, has the same sign as r²SCAN+rVV10."}, {"quantity": "segregation energy to the fourth atomic layer (between the dimer rows)", "definition": "As for the value before, at this site.", "eV": {"r²SCAN+rVV10": -0.43, "HSE06-D3(BJ)": -0.45, "rev-vdW-DF2": -0.34, "RPBE": -0.36, "r²SCAN+rVV10 on a finer k-mesh": -0.43}, "agreement": "The slab's 3 methods with dispersion agree on the sign, and span 0.11 eV, or 26% of r²SCAN+rVV10's value. RPBE, without dispersion, has the same sign as r²SCAN+rVV10."}, {"quantity": "segregation energy to the fourth atomic layer (under a dimer row)", "definition": "As for the value before, at this site.", "eV": {"r²SCAN+rVV10": -0.35, "HSE06-D3(BJ)": -0.36, "rev-vdW-DF2": -0.29, "RPBE": -0.3, "r²SCAN+rVV10 on a finer k-mesh": -0.35}, "agreement": "The slab's 3 methods with dispersion agree on the sign, and span 0.07 eV, or 20% of r²SCAN+rVV10's value. RPBE, without dispersion, has the same sign as r²SCAN+rVV10."}, {"quantity": "segregation energy to the sixth atomic layer", "definition": "As for the value before, at this site.", "eV": {"r²SCAN+rVV10": -0.22, "HSE06-D3(BJ)": -0.23, "rev-vdW-DF2": -0.18, "RPBE": -0.19, "r²SCAN+rVV10 on a finer k-mesh": -0.22}, "agreement": "The slab's 3 methods with dispersion agree on the sign, and span 0.05 eV, or 23% of r²SCAN+rVV10's value. RPBE, without dispersion, has the same sign as r²SCAN+rVV10."}], "notes": ["In HSE06-D3(BJ) the total moment of the state “Sb in the top atomic layer” and the state “Sb in the second atomic layer” doesn't fit the number of electrons, since levels are partly filled over the k-points. A state with a gap may lie lower in that method.", "rev-vdW-DF2's values are less sure, since the program warned of the state “Sb in the ninth atomic layer” (changed spin)."], "states": {"about": "All of these are r²SCAN+rVV10's, unless a key names another method. An atom's number is its place in the cell, and a bonded neighbour is any atom within about 1.3 times the sum of the covalent radii, which at a saddle can be a mere contact. Bader's charges are left out where their basins were doubtful, and on a slab with covalent bonds between like atoms, where their signs can mislead. Löwdin's are on another scale, and are too positive by the electrons that their orbitals miss, as their mean shows. Atoms' moments are Hirshfeld's. A slab's gap and edges are those of the whole thin slab at its k-points, surface states and underside included, so they aren't the material's own. Those points omit Γ, so they can overstate even the slab's gap, and serve only to compare states. The dipole is the whole cell's, and is positive where its positive end is on top.", "each": [{"state": "Sb in the top atomic layer", "formula": "Ge₁₁₁SbH₁₆", "forms_relaxed_by_dft": 3, "bonded_neighbours_Å": {"Sb6": "Ge13 2.64, Ge12 2.64, Ge8 2.82"}, "loewdin_charges_e": {"Sb6": 0.13, "mean of all atoms": 0.03}, "gap_eV": {"r²SCAN+rVV10": 0.0, "HSE06-D3(BJ)": 0.0}, "dipole_e_Å": -0.36, "positions_Å": "Sb6 5.85 5.85 26.09; Ge8 7.85 7.84 26.17; Ge12 6.97 4.16 24.41; Ge13 4.15 6.97 24.41"}, {"state": "Sb in the second atomic layer", "formula": "Ge₁₁₁SbH₁₆", "forms_relaxed_by_dft": 5, "bonded_neighbours_Å": {"Sb12": "Ge22 2.60, Ge20 2.62, Ge6 2.68, Ge4 2.71"}, "loewdin_charges_e": {"Sb12": 0.38, "mean of all atoms": 0.03}, "gap_eV": {"r²SCAN+rVV10": 0.0, "HSE06-D3(BJ)": 0.0}, "dipole_e_Å": -0.38, "positions_Å": "Ge4 8.70 3.10 26.14; Ge6 5.80 6.04 26.27; Sb12 6.83 4.26 24.55; Ge20 5.42 2.67 23.01; Ge22 8.26 5.54 22.79"}, {"state": "Sb in the third atomic layer (between the dimer rows)", "formula": "Ge₁₁₁SbH₁₆", "forms_relaxed_by_dft": 3, "bonded_neighbours_Å": {"Sb20": "Ge9 2.62, Ge12 2.62, Ge26 2.62, Ge27 2.62"}, "loewdin_charges_e": {"Sb20": 0.4, "mean of all atoms": 0.03}, "moments_muB": {"cell": 1.0, "Ge6": 0.54}, "gap_eV": {"r²SCAN+rVV10": 0.29, "HSE06-D3(BJ)": 0.62}, "band_edges_from_the_vacuum_eV": {"r²SCAN+rVV10": {"highest_filled": -4.7, "lowest_empty": -4.41}, "HSE06-D3(BJ)": {"highest_filled": -4.8, "lowest_empty": -4.18}}, "dipole_e_Å": -0.19, "positions_Å": "Ge9 3.88 1.24 24.50; Ge12 7.07 4.25 24.57; Sb20 5.50 2.75 23.11; Ge26 6.92 1.27 21.48; Ge27 4.05 4.21 21.49"}, {"state": "Sb in the third atomic layer (under a dimer row)", "formula": "Ge₁₁₁SbH₁₆", "forms_relaxed_by_dft": 3, "bonded_neighbours_Å": {"Sb22": "Ge28 2.59, Ge30 2.59, Ge12 2.63, Ge14 2.66, Ge5 3.26"}, "loewdin_charges_e": {"Sb22": 0.38, "mean of all atoms": 0.03}, "moments_muB": {"cell": 1.0, "Ge6": 0.54}, "gap_eV": {"r²SCAN+rVV10": 0.25, "HSE06-D3(BJ)": 0.58}, "band_edges_from_the_vacuum_eV": {"r²SCAN+rVV10": {"highest_filled": -4.69, "lowest_empty": -4.44}, "HSE06-D3(BJ)": {"highest_filled": -4.79, "lowest_empty": -4.2}}, "dipole_e_Å": -0.19, "positions_Å": "Ge5 10.27 4.77 25.24; Ge12 6.88 4.04 24.61; Ge14 9.50 6.98 24.59; Sb22 8.19 5.47 22.84; Ge28 9.67 4.04 21.27; Ge30 6.77 6.98 21.29"}, {"state": "Sb in the fourth atomic layer (between the dimer rows)", "formula": "Ge₁₁₁SbH₁₆", "forms_relaxed_by_dft": 3, "bonded_neighbours_Å": {"Sb27": "Ge38 2.61, Ge35 2.62, Ge21 2.63, Ge20 2.63"}, "loewdin_charges_e": {"Sb27": 0.38, "mean of all atoms": 0.03}, "moments_muB": {"cell": 1.0, "Ge6": 0.54}, "gap_eV": {"r²SCAN+rVV10": 0.32, "HSE06-D3(BJ)": 0.66}, "band_edges_from_the_vacuum_eV": {"r²SCAN+rVV10": {"highest_filled": -4.77, "lowest_empty": -4.45}, "HSE06-D3(BJ)": {"highest_filled": -4.88, "lowest_empty": -4.22}}, "dipole_e_Å": -0.27, "positions_Å": "Ge20 5.59 2.64 23.20; Ge21 2.65 5.59 23.21; Sb27 4.14 4.13 21.60; Ge35 2.71 2.71 19.94; Ge38 5.55 5.56 19.93"}, {"state": "Sb in the fourth atomic layer (under a dimer row)", "formula": "Ge₁₁₁SbH₁₆", "forms_relaxed_by_dft": 3, "bonded_neighbours_Å": {"Sb30": "Ge40 2.58, Ge38 2.59, Ge22 2.59, Ge24 2.60"}, "loewdin_charges_e": {"Sb30": 0.38, "mean of all atoms": 0.03}, "moments_muB": {"cell": 1.0, "Ge6": 0.53}, "gap_eV": {"r²SCAN+rVV10": 0.29, "HSE06-D3(BJ)": 0.63}, "band_edges_from_the_vacuum_eV": {"r²SCAN+rVV10": {"highest_filled": -4.77, "lowest_empty": -4.48}, "HSE06-D3(BJ)": {"highest_filled": -4.88, "lowest_empty": -4.25}}, "dipole_e_Å": -0.26, "positions_Å": "Ge22 8.29 5.36 22.94; Ge24 5.34 8.32 22.97; Sb30 6.86 6.90 21.42; Ge38 5.37 5.38 19.95; Ge40 8.38 8.38 19.95"}, {"state": "Sb in the sixth atomic layer", "formula": "Ge₁₁₁SbH₁₆", "forms_relaxed_by_dft": 3, "bonded_neighbours_Å": {"Sb44": "Ge52 2.59, Ge38 2.60, Ge36 2.60, Ge54 2.60"}, "loewdin_charges_e": {"Sb44": 0.38, "mean of all atoms": 0.03}, "moments_muB": {"cell": 1.0, "Ge6": 0.53}, "gap_eV": {"r²SCAN+rVV10": 0.4, "HSE06-D3(BJ)": 0.7}, "band_edges_from_the_vacuum_eV": {"r²SCAN+rVV10": {"highest_filled": -4.87, "lowest_empty": -4.46}, "HSE06-D3(BJ)": {"highest_filled": -4.94, "lowest_empty": -4.24}}, "dipole_e_Å": -0.43, "positions_Å": "Ge36 8.29 2.59 20.18; Ge38 5.36 5.57 20.17; Sb44 6.84 4.09 18.62; Ge52 5.39 2.65 17.02; Ge54 8.33 5.58 17.08"}, {"state": "Sb in the ninth atomic layer", "formula": "Ge₁₁₁SbH₁₆", "forms_relaxed_by_dft": 3, "bonded_neighbours_Å": {"Sb70": "Ge76 2.59, Ge77 2.59, Ge59 2.59, Ge62 2.60"}, "loewdin_charges_e": {"Sb70": 0.39, "mean of all atoms": 0.03}, "moments_muB": {"cell": 1.0, "Ge6": 0.52}, "gap_eV": {"r²SCAN+rVV10": 0.34, "HSE06-D3(BJ)": 0.59}, "band_edges_from_the_vacuum_eV": {"r²SCAN+rVV10": {"highest_filled": -4.85, "lowest_empty": -4.51}, "HSE06-D3(BJ)": {"highest_filled": -4.88, "lowest_empty": -4.29}}, "dipole_e_Å": -0.67, "positions_Å": "Ge59 4.01 4.01 15.80; Ge62 6.96 6.96 15.85; Sb70 5.49 5.49 14.27; Ge76 6.96 4.02 12.72; Ge77 4.02 6.96 12.72"}]}, "notes_on_the_results": {"doubts": ["As DFT relaxed the state “Sb in the top atomic layer”, Sb6–Ge22 and Sb6–Ge24 parted.", "In the deep reference an unpaired carrier is trapped on Ge6, 11.4 Å from the dopant. So that is no neutral dopant in the bulk, and each value depends on the reference's depth, through the two charges' attraction."]}, "run_times": ["r²SCAN+rVV10 relaxation in our DFT code, with the learned potential PET-MAD choosing the steps, 26 runs (128 atoms): 316 to 3,405 s each on 32 vCPUs (AMD EPYC, Intel Xeon).", "r²SCAN+rVV10 single point in our DFT code, with a search for lower electronic states, 26 runs (128 atoms): 240 to 1,410 s each on 32 vCPUs (AMD EPYC, AMD EPYC 9755, Intel Xeon).", "rev-vdW-DF2 single point in our DFT code, with a search for lower electronic states, 8 runs (128 atoms): 195 to 286 s each on 32 vCPUs (AMD EPYC, Intel Xeon).", "RPBE single point in our DFT code, with a search for lower electronic states, 8 runs (128 atoms): 151 to 399 s each on 32 vCPUs (AMD EPYC, Intel Xeon).", "HSE06-D3(BJ) single point in our DFT code, with a search for lower electronic states, 8 runs (128 atoms): 38 to 44 s each on one H100.", "r²SCAN+rVV10 single point in our DFT code, with a search for lower electronic states, 8 runs (128 atoms): 450 to 1,368 s each on 60 vCPUs (AMD EPYC)."]}